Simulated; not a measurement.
{"formula": "VPd5", "space_group": "Cmmm", "property": "Bader charges", "method": {"name": "r²SCAN, with Bader's analysis of the density", "program": "our DFT code", "known_error": "In our tests on over 100 crystals, our DFT code's and VASP's mean charges of an element differed by 0.01 e in the median, and by about 0.3 e at most, in perchlorates, where our DFT code's match a calculation with all the electrons."}, "notes": ["Sites are numbered by element in the order of the structure's list, and are given only where an element's atoms differ by 0.05 e or more.", "A Bader charge is not an oxidation state: in a salt it's usually smaller, and in an alloy it also counts how the atoms share the space.", "Our own script averages the atoms' charges, and gives any maximum of the density on a bond between two like atoms of a non-metal or metalloid to those atoms.", "Electrons between the atoms, as in an electride, count as an atom's unless the density has a maximum there.", "The remaining notes are on the crystal's structure and ground state.", "r²SCAN can give a metal moments that are too large, or that the real one lacks, and can choose the wrong order."], "structure": {"cell": {"a": 3.878, "b": 11.662, "c": 3.89}, "sites": [["V", "2a", 0, 0, 0], ["Pd", "2c", 0.5, 0, 0.5], ["Pd", "4i", 0, 0.3388, 0], ["Pd", "4j", 0, 0.1638, 0.5]], "relaxed_in": "r²SCAN", "starting_structure": "a calculated one, made by putting other elements into a structure from the Materials Project or the Crystallography Open Database and relaxing it with the learned potential PET-OMat"}, "values": {"mean_charges_e": {"V": 1.31, "Pd": -0.26}, "charges_of_unlike_sites_e": {"Pd1": -0.34, "Pd2": -0.25, "Pd3": -0.24}, "mean_basin_volumes_Å3": {"V": 9.9, "Pd": 15.6}}, "ground_state": {"method": "r²SCAN", "program": "our DFT code", "energy_above_hull_meV_per_atom": 0, "magnetic_order": "antiferromagnetic"}, "run_times": {"this_property": ["Our DFT code, r²SCAN single point with Bader charges (12 atoms, 486 k-points, spin-polarised): 57 s on 16 vCPUs (AMD EPYC)."]}}